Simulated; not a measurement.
{"formula": "Na3H2At", "space_group": "I4/mmm", "property": "spin–orbit splittings at the band edges", "method": {"name": "r²SCAN with spin–orbit coupling", "program": "dft", "known_error": "In our tests on 11 semiconductors with no atom heavier than tellurium, r²SCAN's split-off energies were typically 5% under the measured ones (in Carrier and Wei, arXiv:cond-mat/0403409), while its gaps are usually too narrow, and its spin splittings have had only one test against measurement (Sakano et al., arXiv:1205.3005)."}, "notes": ["The bands, and so the gap, were made self-consistent with spin–orbit coupling, with no atom moved.", "The crystal has an inversion, which with time reversal keeps every level twofold, so no band's spins are split.", "Coordinates of k are in the reciprocal axes of the conventional cell.", "The remaining notes are on the crystal's structure and ground state.", "Nearly all the compounds of At from which the hull is built are copies of like elements' compounds, so a missing competing phase is likelier than usual.", "Spin–orbit coupling, left out unless a result names it, is strong in At. In our r²SCAN tests it raised four astatides' formation energies by 0.2 eV per At atom, lowered KAtF₄'s by as much, and narrowed the astatides' gaps by up to 0.9 eV.", "The gap in r²SCAN is typically 20 to 30% too narrow, by our tests.", "With spin–orbit coupling a gap in r²SCAN is usually too narrow, so it needn't be nearer the real one than the gap without."], "values": {"r²SCAN_gap_without_the_coupling_eV": 3.84, "r²SCAN_gap_with_the_coupling_eV": 3.43, "valence_top_at": "zone-boundary point k = (0, 0, 1)", "conduction_bottom_at": "zone-boundary point k = (0.5, 0.5, 0)", "valence_spin_splitting_meV": 0, "valence_spin_splitting_coefficient_α_eV_Å": 0, "conduction_spin_splitting_meV": 0, "conduction_spin_splitting_coefficient_α_eV_Å": 0}, "structure": {"cell": {"a": 4.582, "c": 12.063}, "sites": [["Na", "2a", 0, 0, 0], ["Na", "4d", 0, 0.5, 0.25], ["H", "4e", 0, 0, 0.1918], ["At", "2b", 0, 0, 0.5]], "relaxed_in": "r²SCAN", "starting_structure": "a guess, made by putting other elements into another crystal's structure, with its cell estimated from like compounds, by learned potentials and a fit to DFT's volumes"}, "ground_state": {"method": "r²SCAN", "program": "dft", "energy_above_hull_meV_per_atom": 27, "magnetic_order": "none"}, "notes_on_the_results": {"notes": ["Without the coupling, neither edge is a threefold level that lies clear of the other bands, so no split-off energy is given.", "The remaining notes are on the crystal's structure and ground state.", "The crystal's relaxation began in space group Immm with 6 atoms in the primitive cell, and ended within 0.03 Å of the higher symmetry of space group I4/mmm."]}, "run_times": {"this_property": ["r²SCAN+SOC single point with band energies (6 atoms, 75 k-points, with a search for the band edges over many further k-points): 31 s on 16 vCPUs (Intel Xeon)."]}}